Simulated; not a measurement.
{"formula": "La3Sc", "space_group": "I4/mmm", "property": "electric field gradients and quadrupole couplings", "method": {"name": "r²SCAN", "program": "dft", "known_error": "In our tests on 74 crystals, 83 quadrupole couplings of various elements lay typically 10% from the measured ones, and within 25% four times in five, though small ones can be far off."}, "notes": ["The gradients are for atoms at rest. Vzz is the tensor's principal value of largest size. A coupling is the size of eQVzz/h, for the isotope's tabulated quadrupole moment Q (Stone, IAEA, INDC(NDS)-0833, 2021). A site's number counts its element's sites in the structure's order."], "caution": "Some of these results are doubtful; see the notes after them.", "values": {"sites": {"La1": {"Vzz_1e21_V_per_m2": 9.74, "asymmetry": 0.0, "isotope": "139La", "quadrupole_coupling_size_MHz": 48.5, "highest_NQR_line_MHz": 10.4}, "La2": {"Vzz_1e21_V_per_m2": -4.13, "asymmetry": 0.0, "isotope": "139La", "quadrupole_coupling_size_MHz": 20.6, "highest_NQR_line_MHz": 4.41}, "Sc": {"Vzz_1e21_V_per_m2": -1.15, "asymmetry": 0.0, "Vzz_axis": "along c", "isotope": "45Sc", "quadrupole_coupling_size_MHz": 6.09, "highest_NQR_line_MHz": 1.31}}}, "structure": {"cell": {"a": 5.083, "c": 10.37}, "sites": [["La", "2a", 0, 0, 0], ["La", "4d", 0, 0.5, 0.25], ["Sc", "2b", 0, 0, 0.5]], "relaxed_in": "r²SCAN", "starting_structure": "a calculated one from the Materials Project"}, "ground_state": {"method": "r²SCAN", "program": "dft", "energy_above_hull_meV_per_atom": 52, "magnetic_order": "none"}, "notes_on_the_results": {"notes": ["At La1 and La2, a coarser mesh of k-points may change the gradient by up to a quarter, or by 0.04 × 10²¹ V/m² where it is small."]}, "run_times": {"this_property": ["r²SCAN single point with electric field gradients (4 atoms, 7,776 k-points): 14 s on 16 vCPUs (AMD EPYC).", "r²SCAN single point with electric field gradients (4 atoms, 3,200 k-points): 26 s on 4 vCPUs (AMD EPYC).", "Together these used 5.5 vCPU-minutes."]}}